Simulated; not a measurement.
{"title": "On bare anatase TiO₂(101), one Ti atom takes 2 Me₂amd", "sort": "removal by an acid", "process": "A model of a step in thermal atomic layer etching. Materials and reagents are varied systematically, so this pair needn't be a known or workable etch.", "surface": "bare anatase TiO₂(101). The reacting atom is one of the top Ti atoms, chosen for its low coordination. It starts with 5 O as neighbours.", "notation": "Each energy is that of its equation's right side less the left, so it's negative where energy is released. What isn't in square brackets is a gas. Me₂amd is N,N'-dimethylacetamidinate.", "series": [{"series": "On oxides, a metal atom takes 2 Me₂amd", "what_changes": "the surface", "here": "bare anatase TiO₂(101)"}, {"series": "On bare anatase TiO₂(101), one Ti atom takes 2 of an anionic ligand", "what_changes": "the ligand", "here": "Me₂amd"}, {"series": "On bare anatase TiO₂(101), one Ti atom takes one Me₂amd after another", "what_changes": "their number", "here": 2}], "method": {"slab": "The slab was cut from the bulk crystal, with 4 corrugated layers, of which the lowest is held. Its back is bare and relaxed. For this record DFT relaxed all but the 48 held atoms of the slab's 192 (Ti₆₄O₁₂₈), in a periodic cell of 12.73 by 12.73 Å at 107° (1.55 nm²) that is 32.5 Å high.", "dft": "Plane-wave PAW DFT in our DFT code, with a cutoff of 570 eV (around which the plane waves fade out), the Γ point alone, Gaussian smearing of 0.02 eV and a dipole correction. Each gas is one molecule in a box, at the same cutoff. Structures were converged on r²SCAN+rVV10's own forces, to 0.03 eV/Å unless a doubt says otherwise, by our optimiser, in which a learned potential only chooses the next point. Each energy is then a single point with a search for lower electronic states, magnetic ones included. The values in HSE06-D3(BJ), rev-vdW-DF2, RPBE and ωB97M-V are such single points on r²SCAN+rVV10's structures, and not those methods' own minima or saddles. RPBE has no dispersion term, so can put a state that dispersion binds, as it does a large adsorbed molecule, far too high.", "search": "Each changed surface was searched with the potential PET-MAD-S 1.6, learned from r²SCAN without spin, with D3(BJ) added, in 432 to 576 relaxations from random starts, short hot dynamics, ligands placed anew, hops of anions and hops of protons. Only forms in which every ligand is whole and bonded to the reacting atom, and no other metal atom has moved by over 1.6 Å, were counted. Those counts include a deeper search, from new starts and with more moves of anions, for the surface with 1 Me₂amd on its Ti atom and 1 H on its O atoms and the surface with 2 Me₂amd on its Ti atom and 2 H on its O atoms. Molecules' shapes and spins were searched with the learned potential OrbMol-v2. DFT relaxed the lowest one or few of each, and its own lowest is given. A lower form may exist."}, "known_errors": ["This sort missed our check against whether acetylacetone etches oxide powders continuously, a little or not at all, which tests only an order. Over 9 cases, the energy of an atom's whole removal from one flat face in r²SCAN+rVV10 put 7 of 20 like pairs (35%) in the measured order, where the mark was 75% and chance gives 50%. So these energies alone don't tell which oxides an acid etches. No other acid was tested. Split afterwards, 4 of 6 pairs of one valence were right, but only 3 of the other 14. The likely reason is that these energies lack the entropy of the gas that is used up, and so favour a metal that takes more ligands.", "A search with twice the effort and another seed led DFT to a form of one of the changed surfaces over 0.1 eV lower in 11 of 46 repeated cases (by up to 1.33 eV). Those repeats were made without any deeper search. On halides, slabs with 1.5 to 2.1 times the atoms changed 12 cases' energies by 0.076 eV on average (2.1% of their mean size), and by at most 0.22. VASP, on the same structures and where it found the same total moments, changed 26 cases' energies by 0.035 eV on average (1.3% of their mean size), and by at most 0.18. A finer k-mesh changed 24 cases' energies by 0.007 eV on average (0.2% of their mean size), and by at most 0.08.", "With two or more ligands on the atom, one search alone can miss a far lower form. ", "Molecules and crystals passed our check of the changes between like cases, against measured or tabulated enthalpies, which include the vibrations that these energies lack. r²SCAN+rVV10's mean errors, with their shares of the enthalpies' mean size, were 0.17 eV (5%) for 19 sublimations of halides, 0.10 eV (9%) for 13 gaseous dimers and adducts, 0.31 eV (33%) for 9 gas reactions that each exchange two to four F for Cl (half of it from InF₃ alone) and 0.33 eV (35%) for 4 reactions that form gaseous acetylacetonates. In the first two groups its values mostly lie above the enthalpies. On r²SCAN+rVV10's structures the four shares were 4, 8, 50 and 52% in HSE06-D3(BJ); 11, 10, 39 and 46% in rev-vdW-DF2; 43, 42, 41 and 53% in RPBE; 4, 5, 35 and 24% in ωB97M-V.", "Energies are electronic ones, extrapolated to no smearing, with no zero-point, thermal or entropy terms and no spin–orbit coupling. They hold for this slab and coverage, and the slab's size wasn't varied for this case.", "These are differences between minima. No barrier was calculated, nor any decomposition of the ligands, and each gas is the one written molecule, though some would condense or form larger ones."], "values": [{"quantity": "energy to take up the last ligand from its acid", "definition": "[the surface with 1 Me₂amd on its Ti atom and 1 H on its O atoms] + H(Me₂amd) → [the surface with 2 Me₂amd on its Ti atom and 2 H on its O atoms]", "eV": {"r²SCAN+rVV10": -0.49, "HSE06-D3(BJ)": -0.5, "rev-vdW-DF2": -0.36, "RPBE": 0.9, "ωB97M-V": -0.58}, "agreement": "The 4 methods with dispersion agree on the sign, and span 0.22 eV, or 45% of r²SCAN+rVV10's value. RPBE, without dispersion, has the opposite sign to r²SCAN+rVV10."}], "notes": ["In the search for the surface with 1 Me₂amd on its Ti atom and 1 H on its O atoms, the learned potential met a form 0.49 eV below its own lowest, in which a proton went back to a ligand or to a metal atom, and which DFT didn't calculate. That form was passed over, so the state may be metastable.", "In the search for the surface with 2 Me₂amd on its Ti atom and 2 H on its O atoms, the learned potential met a form 1.37 eV below its own lowest, in which a ligand was no longer bonded to the reacting atom, and which DFT didn't calculate. That form was passed over, so the state may be metastable.", "With 2 Me₂amd, the Ti atom has moved 3.4 Å from its site, and is already partly removed."], "states": {"about": "All of these are r²SCAN+rVV10's, unless a key names another method. An atom's number is its place in the cell, and a bonded neighbour is any atom within about 1.3 times the sum of the covalent radii. A slab's gap and edges are those of the whole thin slab at its k-points, surface states and underside included, so they aren't the material's own. The dipole is the whole cell's, and is positive where its positive end is on top. Numbers differ from state to state. Positions are those of the reacting atom, its ligands and their bonded neighbours, or of the atoms around a vacancy, with the vacuum along +z.", "each": [{"state": "the starting surface", "formula": "Ti₆₄O₁₂₈", "bonded_neighbours_Å": {"Ti181": "O149 1.77, O189 1.82, O173 1.97, O175 1.97, O164 2.03"}, "bonds_that_tie_it_to_the_surface_Å": {"Ti181": [1.77, 1.82, 1.97, 1.97, 2.03]}, "bader_charges_e": {"Ti181": 2.29}, "gap_eV": {"r²SCAN+rVV10": 2.84, "HSE06-D3(BJ)": 3.98}, "band_edges_from_the_vacuum_eV": {"r²SCAN+rVV10": {"highest_filled": -7.83, "lowest_empty": -4.99}, "HSE06-D3(BJ)": {"highest_filled": -8.55, "lowest_empty": -4.58}}, "dipole_e_Å": 0.01, "positions_Å": "O149 4.03 8.75 16.42; O164 6.37 7.03 17.39; O173 4.08 6.37 18.14; O175 6.32 9.41 18.14; Ti181 4.79 8.19 17.92; O189 3.51 9.14 18.80"}, {"state": "the surface with 1 Me₂amd on its Ti atom and 1 H on its O atoms", "formula": "Ti₆₄C₄H₁₀N₂O₁₂₈", "other_starts_relaxed_by_dft_lie_higher_by_eV": [0.08, 0.16, 0.6], "bonded_neighbours_Å": {"Ti181": "O175 1.86, O164 1.94, O149 1.94, O173 2.02, O189 2.03, N197 2.09", "H208": "O189 0.96"}, "bonds_that_tie_it_to_the_surface_Å": {"Ti181": [1.86, 1.94, 1.94, 2.02, 2.03]}, "ligands'_bonds_to_metal_atoms_Å": ["Me₂amd: N193–Ti183 2.11, N197–Ti181 2.09"], "rise_from_its_starting_place_Å": 0.15, "bader_charges_e": {"Ti181": 2.34, "N193": -1.26, "N197": -1.26, "sum over the ligands": -0.44}, "gap_eV": {"r²SCAN+rVV10": 1.53, "HSE06-D3(BJ)": 2.45}, "dipole_e_Å": 0.81}, {"state": "the surface with 2 Me₂amd on its Ti atom and 2 H on its O atoms", "formula": "Ti₆₄C₈H₂₀N₄O₁₂₈", "other_starts_relaxed_by_dft_lie_higher_by_eV": [0.18, 0.34, 0.39], "bonded_neighbours_Å": {"Ti181": "O189 1.87, O187 1.90, O165 2.06, N214 2.00, N198 2.14, N194 2.17, C196 2.62", "H193": "O149 0.99", "H209": "O175 0.97"}, "bonds_that_tie_it_to_the_surface_Å": {"Ti181": [1.87, 1.9, 2.06]}, "ligands'_bonds_to_metal_atoms_Å": ["Me₂amd: N194–Ti181 2.17, N198–Ti181 2.14, N198–Ti182 2.31", "Me₂amd: N210–Ti179 2.16, N214–Ti181 2.00"], "rise_from_its_starting_place_Å": 1.61, "bader_charges_e": {"Ti181": 2.23, "N194": -1.33, "N198": -1.26, "N210": -1.27, "N214": -1.28, "sum over the ligands": -0.87}, "gap_eV": {"r²SCAN+rVV10": 1.73, "HSE06-D3(BJ)": 2.65}, "band_edges_from_the_vacuum_eV": {"r²SCAN+rVV10": {"highest_filled": -5.12, "lowest_empty": -3.4}, "HSE06-D3(BJ)": {"highest_filled": -5.64, "lowest_empty": -2.99}}, "dipole_e_Å": 1.35, "positions_Å": "O149 3.95 8.77 16.53; O165 1.17 8.48 17.63; O175 6.43 9.52 18.34; Ti179 2.69 5.11 18.09; Ti181 1.80 7.99 19.53; Ti182 -0.48 9.74 18.02; O187 1.29 6.29 18.85; O189 3.05 9.29 19.06; H193 4.08 7.89 16.95; N194 0.23 7.47 20.94; C195 -0.39 6.24 21.38; C196 -0.35 8.62 20.89; C197 -1.68 9.00 21.45; N198 0.41 9.50 20.14; C199 0.68 10.81 20.74; H200 -0.60 5.61 20.51; H201 0.31 5.69 22.01; H202 -1.31 6.41 21.93; H203 -1.88 8.49 22.40; H204 -2.45 8.71 20.73; H205 -1.75 10.08 21.58; H206 0.73 10.74 21.83; H207 1.64 11.17 20.38; H208 -0.08 11.55 20.46; H209 5.50 9.30 18.49; N210 3.29 4.91 20.15; C211 3.63 3.57 20.63; C212 3.63 5.91 20.94; C213 4.61 5.69 22.07; N214 3.15 7.14 20.75; C215 3.48 8.20 21.68; H216 2.95 2.86 20.19; H217 3.53 3.50 21.72; H218 4.64 3.28 20.34; H219 5.29 4.88 21.83; H220 5.20 6.59 22.23; H221 4.09 5.46 23.00; H222 4.48 8.61 21.51; H223 3.37 7.89 22.72; H224 2.79 9.04 21.54"}, {"state": "H(Me₂amd)", "formula": "C₄H₁₀N₂", "other_starts_relaxed_by_dft_lie_higher_by_eV": [0.05], "bonded_neighbours_Å": {"H1": "N2 1.00"}, "bader_charges_e": {"H1": 0.39, "N6": -1.24}}]}, "run_times": ["r²SCAN+rVV10 relaxation in our DFT code, with the learned potential PET-MAD choosing the steps, 9 runs (192 to 224 atoms): 134 to 464 s each on 16 vCPUs (AMD EPYC, Intel Xeon).", "r²SCAN+rVV10 single point in our DFT code, with a search for lower electronic states, 9 runs (192 to 224 atoms): 232 to 1,614 s each on 16 vCPUs (AMD EPYC, Intel Xeon).", "search for low forms with the learned potential PET-MAD and D3(BJ), 6 runs (195 to 224 atoms): 3,289 to 8,641 s each on 16 vCPUs (AMD EPYC, Intel Xeon).", "search for low forms with the learned potential PET-MAD and D3(BJ) (192 atoms): 4,160 s on 32 vCPUs (AMD EPYC).", "rev-vdW-DF2 single point in our DFT code, with a search for lower electronic states, 3 runs (192 to 224 atoms): 201 to 348 s each on 16 vCPUs (AMD EPYC, Intel Xeon).", "RPBE single point in our DFT code, with a search for lower electronic states, 3 runs (192 to 224 atoms): 109 to 181 s each on 16 vCPUs (Intel Xeon).", "HSE06-D3(BJ) single point in our DFT code, with a search for lower electronic states (192 atoms): 30 s on one H200.", "ωB97M-V single point in our DFT code, with a search for lower electronic states (192 atoms): 55 s on one H200.", "HSE06-D3(BJ) single point in our DFT code, with a search for lower electronic states, 2 runs (208 to 224 atoms): 1,106 to 1,422 s each on 16 vCPUs (AMD EPYC, Intel Xeon).", "a run of our DFT code that needed more memory, 2 runs (208 to 224 atoms): 957 to 2,058 s each on 16 vCPUs (AMD EPYC, Intel Xeon).", "ωB97M-V single point in our DFT code, with a search for lower electronic states, 2 runs (208 to 224 atoms): 2,320 to 4,413 s each on 32 vCPUs (AMD EPYC 9755, Intel Xeon).", "search for a molecule's low forms with the learned potential OrbMol-v2 (16 atoms): 80 s on 8 vCPUs (AMD EPYC).", "r²SCAN+rVV10 relaxation of a molecule in our DFT code, with the learned potential OrbMol-v2 choosing the steps, 2 runs (16 atoms): 28 to 30 s each on 16 vCPUs (AMD EPYC).", "r²SCAN+rVV10 single point of a molecule in our DFT code, with a search for lower electronic states, 2 runs (16 atoms): 45 to 47 s each on 8 vCPUs (AMD EPYC).", "rev-vdW-DF2 single point of a molecule in our DFT code, with a search for lower electronic states (16 atoms): 47 s on 8 vCPUs (AMD EPYC).", "RPBE single point of a molecule in our DFT code, with a search for lower electronic states (16 atoms): 29 s on 8 vCPUs (AMD EPYC).", "HSE06-D3(BJ) single point of a molecule in our DFT code, with a search for lower electronic states (16 atoms): 27 s on 16 vCPUs (AMD EPYC).", "ωB97M-V single point of a molecule in our DFT code, with a search for lower electronic states (16 atoms): 129 s on 16 vCPUs (AMD EPYC)."]}